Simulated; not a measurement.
{"material": "amorphous Al₉₂Zr₈ oxide", "nominal_atomic_percent": {"Al": 36.22, "O": 60.63, "Zr": 3.15}, "how_its_cells_were_made": "The learned potential PET-MAD-S 1.6 cooled 6 melts of about 100 atoms (starting temperature 3000 to 3300 K) at 67 to 72 K/ps, with its pressure corrected to DFT's, to 45% of their starting temperature, and then to 300 K in a few ps. VASP, in r²SCAN+rVV10 without spin, then relaxed each glass's atoms and volume at 0 K. Springs kept the hot anions from pairing. So fast a quench leaves more disorder than a real glass has, and the composition may really crystallise or unmix.", "cell": "Number 4 of 6. One cell's values scatter about the glass's.", "atoms_in_the_cell": {"Al": 36, "O": 60, "Zr": 3}, "structure": {"method": "A learned potential's quench, last relaxed in r²SCAN+rVV10 by our DFT code.", "cubic_cell_side_angstrom": 10.266, "positions_angstrom": {"Al": [[4.06, 1.89, 3.5], [9.07, 0.05, 1.88], [6.1, 4.83, 0.15], [6.61, 2.22, 1.32], [5.84, 8.92, 8.59], [0.51, 3.95, 8.03], [9.79, 2.6, 0.38], [9.15, 7.93, 3.33], [5.03, 1.56, 9.6], [3.05, 3.76, 8.68], [7.1, 7.9, 0.89], [5.96, 0.69, 6.72], [8.83, 9.43, 9.03], [3.64, 6.24, 1.82], [10.21, 0.56, 4.67], [0.28, 1.22, 7.46], [3.13, 0.59, 7.92], [1.93, 8.19, 3.65], [7.8, 6.09, 4.84], [3.79, 6.75, 9.38], [5.52, 5.87, 7.45], [3.96, 9.58, 5.03], [8.79, 3.3, 5.6], [1.86, 2.71, 5.54], [0.49, 5.67, 4.76], [0.93, 5.37, 0.59], [1.69, 1.02, 2.23], [6.0, 4.23, 3.42], [2.75, 5.81, 6.96], [8.02, 5.04, 7.74], [4.72, 6.67, 4.43], [6.85, 8.95, 5.37], [2.68, 4.03, 3.14], [7.29, 1.76, 3.96], [7.89, 2.1, 8.51], [8.39, 5.24, 1.67]], "O": [[0.5, 7.21, 3.82], [6.61, 0.49, 5.06], [1.98, 1.47, 6.9], [3.45, 7.29, 3.28], [2.14, 5.24, 1.88], [8.25, 8.62, 1.95], [1.82, 9.71, 8.42], [7.0, 4.11, 1.85], [5.54, 3.11, 0.11], [3.58, 2.13, 8.79], [5.51, 8.18, 1.49], [2.14, 4.08, 7.11], [7.99, 3.3, 7.22], [6.23, 1.57, 8.18], [2.54, 0.35, 0.6], [3.51, 2.9, 4.78], [4.27, 6.03, 6.02], [2.47, 7.14, 8.19], [9.72, 9.69, 3.46], [8.86, 0.67, 8.1], [0.07, 1.52, 1.65], [3.16, 7.76, 0.51], [0.53, 7.05, 0.56], [7.09, 6.02, 6.54], [1.69, 4.46, 9.55], [1.79, 9.32, 2.34], [5.25, 8.35, 4.92], [8.13, 7.9, 4.85], [4.02, 5.16, 8.3], [4.29, 4.9, 3.09], [2.87, 2.44, 2.29], [8.06, 2.33, 10.25], [0.11, 10.06, 6.24], [0.1, 2.85, 6.44], [9.62, 5.18, 8.31], [4.07, 0.13, 3.45], [7.39, 6.19, 0.58], [0.2, 2.42, 8.98], [8.91, 1.74, 4.73], [9.78, 4.32, 1.01], [9.2, 5.06, 5.37], [6.25, 5.92, 4.02], [7.22, 3.49, 4.58], [1.4, 4.24, 4.35], [6.56, 4.99, 8.71], [4.59, 5.73, 0.43], [9.74, 9.8, 0.25], [9.87, 8.24, 8.3], [4.54, 10.04, 9.0], [7.26, 8.88, 9.64], [5.19, 7.35, 8.44], [7.74, 1.19, 2.33], [1.32, 6.44, 6.1], [6.64, 9.33, 7.09], [2.4, 8.83, 5.23], [8.67, 6.14, 3.12], [5.67, 2.41, 3.06], [4.26, 0.33, 6.44], [1.39, 1.36, 4.13], [5.48, 0.78, 0.89]], "Zr": [[4.14, 9.59, 1.43], [1.06, 8.34, 7.01], [1.3, 8.81, 0.08]]}}, "density": {"method": "The volume that VASP's r²SCAN+rVV10 gave after the learned potential's quench.", "known_error": "It was 4% from the measured density (root mean square) in 45 oxide glasses and dense films.", "g_per_cm3": 3.38}, "thermal_conductivity": {"method": "Calculated by the harmonic theory of Allen and Feldman, in r²SCAN+rVV10 without spin, by our plane-wave PAW DFT code. That relaxed the cell's atoms again at its volume, to 0.003 eV/Å, and found its force constants by perturbation theory, at 500 eV and Γ. They were interpolated to 4×4×4 wavevectors, with the long-ranged forces of the Born charges. A mode's diffusivity sums its couplings to the others by the heat flux, and we gave that sum's delta function a Gaussian's standard deviation of 1.5 meV, which is four spacings of the lower half of the modes. The modes have Bose–Einstein statistics, and the structure is frozen at every temperature. Anharmonicity, the long free paths of sound waves, any electrons' heat and a film's interfaces are left out.", "known_error": "It usually reads low, and it failed its check on films. For about 55 bulk oxide glasses at room temperature, it gave a median 0.8 of the measured value, and 0.65 to 1.1 for eight in ten. About a quarter of those were measured as diffusivities, which we multiplied by our own heat capacities. For 19 oxide and nitride films the median was 0.8 too, but that range was 0.5 to 1.6, and it predicted the changes between one laboratory's films no better than assuming none. In–Zn and In–Ga–Zn oxides read 0.45 to 0.75, and no oxide of Hf or Zr could be checked. Other temperatures are nearly unchecked, and the cold values can be much lower still, as Si₃N₄'s was at 100 K.", "at_300_k_w_per_m_k": 1.45, "along_x_y_and_z_at_300_k_w_per_m_k": [1.51, 1.43, 1.41], "by_temperature_w_per_m_k": {"100 K": 0.531, "150 K": 0.86, "200 K": 1.12, "250 K": 1.31, "300 K": 1.45, "400 K": 1.63, "500 K": 1.74, "600 K": 1.8}}, "dielectric_response": {"method": "Perturbation theory in r²SCAN+rVV10 by our DFT code, on a shifted 2×2×2 mesh, with the ions' part from the harmonic modes at Γ. One soft mode can dominate that part in a cell.", "known_error": "These weren't themselves checked against measurements. In 356 oxide cells both constants were a median 2% above those of a method in VASP, whose static constant erred by about 25% against measured oxides. That one was 1.6 to 1.8 times too high for five of nine films with much La or Zr, and only 0.4 to 0.6 of the four highest measured constants, those of Nb₂O₅, SrTa₂O₆, LaLuO₃ and a bismuth borate.", "electronic_dielectric_constant": 2.96, "static_dielectric_constant": 12.7, "mean_born_charges_e": {"Al": 2.8, "O": -1.9, "Zr": 4.44}}, "run_times": ["r²SCAN+rVV10 relaxation, perturbation theory with a field and Allen–Feldman sums in our DFT code (99 atoms): 324 s on 16 vCPUs (AMD EPYC)."]}